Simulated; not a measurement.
{"formula": "Ba4SrO5", "space_group": "I4/m", "property": "Seebeck coefficient against doping and temperature", "of": {"carriers": "holes"}, "method": {"name": "Boltzmann equation at a constant relaxation time, on r²SCAN's bands with spin–orbit coupling", "program": "The DFT code and BoltzTraP2 26.3.1"}, "notes": ["BoltzTraP2 interpolated the bands from 295 k-points that symmetry leaves distinct, and misses further points near the edges by about 1 meV.", "Each mass is that of one parabolic band with as many holes and the same conductivity or Seebeck coefficient.", "The values without an axis are for grains of all orientations side by side.", "While one sign of carrier conducts, the coefficient depends on how the relaxation time changes with energy, and not on its length. The second set of values has scattering in proportion to the density of states, which in doped crystals missed measurements by more, nearly always falling short, and sometimes had the wrong sign.", "Doping only moves the Fermi level in the static crystal's bands, which is crude at 10²¹ per cm³. Phonon drag and polarons are left out, and whether the crystal can be so doped or so heated isn't calculated.", "The remaining notes are on the crystal's structure and ground state.", "The gap in r²SCAN is typically 20 to 30% too narrow, by our tests."], "caution": "Some of these results are doubtful; see the notes after them.", "structure": {"cell": {"a": 8.648, "c": 5.472}, "sites": [["Ba", "8h", 0.2024, 0.3985, 0], ["Sr", "2a", 0, 0, 0], ["O", "2b", 0, 0, 0.5], ["O", "8h", 0.0953, 0.7137, 0]], "relaxed_in": "r²SCAN", "starting_structure": "a calculated one from the Alexandria database"}, "values": {"net_doping_per_cm3": [1e+18, 1e+19, 1e+20, 1e+21], "seebeck_coefficient_microvolt_per_K": {"300 K": [614, 417, 232, 100], "600 K": [738, 540, 346, 172], "900 K": [807, 609, 412, 225]}, "seebeck_coefficient_with_scattering_by_density_of_states_microvolt_per_K": {"300 K": [525, 329, 147, 29], "600 K": [638, 440, 246, 82], "900 K": [710, 512, 315, 134]}, "seebeck_coefficient_by_axis_microvolt_per_K": {"a": {"300 K": [609, 413, 235, 152], "600 K": [788, 591, 397, 224], "900 K": [848, 650, 452, 259]}, "c": {"300 K": [614, 417, 231, 91], "600 K": [729, 531, 335, 159], "900 K": [797, 598, 402, 215]}}, "conductivity_over_relaxation_time_1e18_per_ohm_m_s": {"300 K": [0.025, 0.25, 2.4, 20], "600 K": [0.02, 0.2, 1.9, 17], "900 K": [0.015, 0.15, 1.5, 14]}, "conductivity_over_relaxation_time_by_axis_1e18_per_ohm_m_s": {"a": {"300 K": [0.005, 0.05, 0.47, 4.4], "600 K": [0.0048, 0.048, 0.48, 5.0], "900 K": [0.0046, 0.046, 0.46, 4.6]}, "c": {"300 K": [0.065, 0.65, 6.4, 52], "600 K": [0.049, 0.49, 4.8, 41], "900 K": [0.036, 0.36, 3.5, 32]}}, "fermi_level_below_the_valence_band_top_eV": {"300 K": [-0.11, -0.05, 0.01, 0.12], "600 K": [-0.3, -0.18, -0.06, 0.08], "900 K": [-0.53, -0.35, -0.17, 0.03]}, "conductivity_mass_in_electron_masses": {"300 K": [1.1, 1.1, 1.2, 1.4], "600 K": [1.4, 1.4, 1.5, 1.7], "900 K": [1.9, 1.9, 1.9, 2.1]}, "seebeck_mass_in_electron_masses": {"300 K": [2.5, 2.6, 2.7, 3.6], "600 K": [3.3, 3.3, 3.4, 3.7], "900 K": [3.8, 3.8, 3.8, 4.0]}, "highest_power_factor_over_relaxation_time_1e10_W_per_m_K2_s": {"300 K": 20, "600 K": 50, "900 K": 69}, "doping_at_that_power_factor_per_cm3": {"300 K": 1e+21, "600 K": 1e+21, "900 K": 1e+21}, "seebeck_coefficient_at_that_power_factor_microvolt_per_K": {"300 K": 100, "600 K": 172, "900 K": 225}, "gap_of_these_bands_eV": 2.5}, "ground_state": {"method": "r²SCAN", "program": "dft", "energy_above_hull_meV_per_atom": 15, "magnetic_order": "none"}, "notes_on_the_results": {"notes": ["The bands have a gap of 2.50 eV, against a gap of 2.53 eV without spin–orbit coupling.", "Within 0.3 eV of their top, the valence bands have maxima at the zone-boundary point k = (1, 0, 0) (one valley), at the zone-boundary point k = (0.5, 0.5, 0) (2 valleys, 0.14 eV lower), at the zone-boundary point k = (0.5, 0.5, 0) (2 valleys, 0.15 eV lower), at the zone-boundary point k = (1, 0, 0) (one valley, 0.21 eV lower) and further off at other points. Here k is in the reciprocal axes of the conventional cell. Valleys with a barrier of under 15 meV between them count as one.", "The highest power factor is sought among the dopings of 10¹⁷ to 10²¹ per cm³ that give the coefficient the carriers' own sign, and leave the Fermi level within 0.5 eV of the gap. At 300, 600 and 900 K it is still rising at one of those limits."], "on_the_method": {"known_error": "In our only tests with gaps over 1 eV in r²SCAN, on three oxides and TiCoSb, whose gaps reach 2.2 eV, it fell short of all 14 measured coefficients, typically by a third."}}, "run_times": {"this_property": ["r²SCAN+SOC single point with band energies, 3 runs (10 atoms, 45 k-points): from 13 s (bands at 31 k-points) to 39 s (bands at 191 k-points) on 16 vCPUs (AMD EPYC), summing to 73 s.", "BoltzTraP2, band interpolation and Boltzmann transport (10 atoms, 15 bands, 295 irreducible k-points): 5 s on 4 vCPUs (AMD EPYC).", "BoltzTraP2, band interpolation and search for valleys (10 atoms, 15 bands, 295 irreducible k-points): 4 s on 4 vCPUs (AMD EPYC).", "Together these used 20 vCPU-minutes."]}}